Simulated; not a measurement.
{"formula": "GdB2", "space_group": "P6/mmm", "property": "magnetic ground state among collinear orders", "method": {"name": "r²SCAN", "program": "dft", "known_error": "On compounds whose moments are Gd's in our tests, it told rightly whether a magnet has a net moment or is an antiferromagnet in 74 of 88, and gave a net moment to 14 of the 68 antiferromagnets. Its competing phases and elements may have used one too. Put on one zero, their energies agreed within 0.13 meV per atom in nine of ten, but about one magnetic run in fifty ended in another state."}, "notes": ["The moments are spins alone, and a site's is that within a sphere whose radius is about 0.4 of its atom's shortest bond.", "The measured crystal that matches it was made under high pressure, and may be only metastable at normal pressure.", "r²SCAN can choose the wrong magnetic order in a metal."], "caution": "Some of these results are doubtful; see the notes after them.", "structure": {"cell": {"a": 3.296, "c": 3.966}, "sites": [["Gd", "1a", 0, 0, 0], ["B", "2d", "1/3", "2/3", 0.5]], "relaxed_in": "r²SCAN", "starting_structure": "a measured one from the Crystallography Open Database"}, "values": {"magnetic_order": "ferromagnetic", "kind_of_order_is_decided_in_this_method": true, "net_moment_μB_per_formula_unit": 7.4, "magnetisation_T": 2.31, "site_moments_μB": {"Gd": 7.09}, "spin_polarisation_at_fermi_level_percent": -37, "list_of_orders": [{"order": "parallel spins", "energy_meV_per_magnetic_atom": 0}, {"order": "spins opposed in none of the Gd–Gd pairs at 3.29 Å and half at 3.97 Å", "energy_meV_per_magnetic_atom": 12.9}, {"order": "spins opposed in none of the Gd–Gd pairs at 3.29 Å and all at 3.97 Å", "energy_meV_per_magnetic_atom": 18.6}, {"order": "spins opposed in 1/3 of the Gd–Gd pairs at 3.29 Å and none at 3.97 Å", "energy_meV_per_magnetic_atom": 19.3}]}, "ground_state": {"method": "r²SCAN", "program": "dft", "energy_above_hull_meV_per_atom": 64}, "notes_on_the_results": {"notes": ["By their coarse meshes of k-points, the list's energies can be several meV off.", "The polarisation is averaged over about 0.1 eV, and is negative since it favours the minority spin.", "This is the lowest state found from eight collinear starts. The list's distances and energies, per Gd, are from rougher runs with fewer k-points, on the structure relaxed from parallel spins. With the two compared states relaxed and with the full k-points, the best other state of short period lies 16.6 meV per Gd higher. An order that turns over less often, as with two layers up and two down, lies closer to parallel spins, at +9.8 meV per Gd with the full k-points, but isn't counted as the best other state. The list leaves out further states, from +19.4 up."]}}